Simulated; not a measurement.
{"formula": "Ag3CuF8", "space_group": "C222", "property": "a calculation that gave no result", "of": {"calculation": "a fit to the energies of spin orders", "settings": {"transition": "Curie"}}, "method": {"name": "a fit to the energies of spin orders, for the crystal as relaxed in r²SCAN+U (U = 3 eV on Cu)", "program": "The DFT code for the ground state"}, "notes": ["The remaining notes are on the crystal's structure and ground state.", "r²SCAN+U can choose the wrong magnetic order, or give one to a crystal that really has none.", "Where Cu is beyond divalent, the gap and the moments can be false: r²SCAN with a U gave both to LaCuO₃, whose films are paramagnetic metals (Wang et al., arXiv:2504.07369, 2025)."], "caution": "The crystal's structure or ground state is in some doubt; see the notes after the results.", "structure": {"cell": {"a": 5.58, "b": 11.262, "c": 6.042}, "sites": [["Ag", "2a", 0, 0, 0], ["Ag", "4k", 0.25, 0.25, 0.7475], ["Cu", "2d", 0, 0, 0.5], ["F", "4g", 0, 0.2242, 0], ["F", "4h", 0, 0.2091, 0.5], ["F", "8l", 0.2351, 0.0142, 0.7294]], "relaxed_in": "r²SCAN+U (U = 3 eV on Cu)", "starting_structure": "a calculated one from the Alexandria database"}, "ground_state": {"method": "r²SCAN+U", "program": "dft", "energy_above_hull_meV_per_atom": 83, "magnetic_order": "ferrimagnetic", "kind_of_order_is_decided_in_this_method": false}, "notes_on_the_results": {"notes": ["The calculation in r²SCAN+U (U = 3 eV on Cu) gave no ordering temperature. The couplings were to be fitted to the energies of collinear orders. 13 runs were made, in cells of up to 24 atoms, of which 7 are left out, for moments that changed their sizes or directions. The k-meshes have 48 to 96 points. That leaves too few to fix the couplings, so there are no values. Spins that turn over or change size with their order don't follow a Heisenberg model.", "The remaining notes are on the crystal's structure and ground state.", "Another structure of this formula, one built by analogy with a form of CeAg₃F₈, in space group R-3m, lies 54 meV per atom below the crystal.", "The magnetic order is undecided, since the lowest states are too close to rank with confidence.", "The crystal has moments on Ag, which has no U, and in our tests on such compounds the gap in r²SCAN+U was typically a third of HSE06's."]}, "run_times": {"this_calculation": ["r²SCAN+U single point, 5 runs (12 atoms, 96 k-points, spin-polarised): 18 to 26 s each on 4 vCPUs (AMD EPYC), summing to 99 s.", "r²SCAN+U single point, 8 runs (24 atoms, 48 k-points, spin-polarised): 17 to 61 s each on 16 vCPUs, summing to 3.9 min.", "Together these used 68 vCPU-minutes."]}}